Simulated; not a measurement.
{"formula": "In2CrF4", "space_group": "I4/mmm", "property": "Bader charges", "method": {"name": "r²SCAN+U (U = 1 eV on Cr), with Bader's analysis of the density", "program": "our DFT code", "known_error": "In our tests on over 100 crystals, our DFT code's and VASP's mean charges of an element differed by 0.01 e in the median, and by about 0.3 e at most, in perchlorates, where our DFT code's match a calculation with all the electrons."}, "notes": ["A Bader charge is not an oxidation state: in a salt it's usually smaller, and in an alloy it also counts how the atoms share the space.", "Our own script averages the atoms' charges, and gives any maximum of the density on a bond between two like atoms of a non-metal or metalloid to those atoms.", "Electrons between the atoms, as in an electride, count as an atom's unless the density has a maximum there.", "The remaining notes are on the crystal's structure and ground state.", "r²SCAN+U can choose the wrong magnetic order, or give one to a crystal that really has none."], "caution": "The crystal's structure or ground state is in some doubt; see the notes after the results.", "values": {"mean_charges_e": {"In": 0.86, "Cr": 1.68, "F": -0.85}, "mean_basin_volumes_Å3": {"In": 28.4, "Cr": 9.1, "F": 14.0}}, "structure": {"cell": {"a": 4.195, "c": 13.849}, "sites": [["In", "4e", 0, 0, 0.3512], ["Cr", "2a", 0, 0, 0], ["F", "4c", 0, 0.5, 0], ["F", "4e", 0, 0, 0.1411]], "relaxed_in": "r²SCAN+U (U = 1 eV on Cr)", "starting_structure": "a calculated one from the Alexandria database"}, "ground_state": {"method": "r²SCAN+U", "program": "our DFT code", "energy_above_hull_meV_per_atom": 179, "magnetic_order": "ferromagnetic", "kind_of_order_is_decided_in_this_method": false}, "notes_on_the_results": {"notes": ["The remaining notes are on the crystal's structure and ground state.", "The magnetic order is undecided, since the lowest states are too close to rank with confidence.", "The crystal comes out as a metal with its U, which suits insulators: a U favours moments, and an order of charges or orbitals that would open a gap can be missed."]}, "run_times": {"this_property": ["Our DFT code, r²SCAN+U single point with Bader charges (7 atoms, 784 k-points, spin-polarised): 76 s on 4 vCPUs (Intel Xeon)."]}}